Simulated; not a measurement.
{"formula": "Ba8RhP3Cl4", "space_group": "R-3m", "property": "electric field gradients and quadrupole couplings", "method": {"name": "r²SCAN+rVV10", "program": "dft", "known_error": "In our tests on 74 crystals, 83 quadrupole couplings of various elements lay typically 10% from the measured ones, and within 25% four times in five, though small ones can be far off."}, "notes": ["The gradients are for atoms at rest. Vzz is the tensor's principal value of largest size. A coupling is the size of eQVzz/h, for the isotope's tabulated quadrupole moment Q (Stone, IAEA, INDC(NDS)-0833, 2021). A site's number counts its element's sites in the structure's order.", "The remaining notes are on the crystal's structure and ground state.", "In our tests on compounds of Rh, Ir, Pd, Pt or Au with oxygen or a halogen, the gap in r²SCAN+rVV10 was typically 30 to 50% narrower than HSE06's, which may itself be too wide."], "values": {"sites": {"Ba1": {"Vzz_1e21_V_per_m2": 4.2, "asymmetry": 0.0, "isotope": "137Ba", "quadrupole_coupling_size_MHz": 24.0, "highest_NQR_line_MHz": 12.0}, "Ba2": {"Vzz_1e21_V_per_m2": 7.17, "asymmetry": 0.6, "isotope": "137Ba", "quadrupole_coupling_size_MHz": 40.9, "highest_NQR_line_MHz": 21.6}, "Rh": {"Vzz_1e21_V_per_m2": 0.0}, "P": {"Vzz_1e21_V_per_m2": 1.58, "asymmetry": 0.05}, "Cl1": {"Vzz_1e21_V_per_m2": -1.48, "asymmetry": 0.0, "Vzz_axis": "along c", "isotope": "35Cl", "quadrupole_coupling_size_MHz": 2.91, "highest_NQR_line_MHz": 1.46}, "Cl2": {"Vzz_1e21_V_per_m2": -1.07, "asymmetry": 0.23, "Vzz_axis": "along c", "isotope": "35Cl", "quadrupole_coupling_size_MHz": 2.11, "highest_NQR_line_MHz": 1.06}}}, "structure": {"cell": {"a": 9.178, "c": 22.48}, "sites": [["Ba", "6c", 0, 0, 0.2574], ["Ba", "18h", 0.1637, 0.8363, 0.0738], ["Rh", "3a", 0, 0, 0], ["P", "9e", 0.5, 0, 0], ["Cl", "3b", 0, 0, 0.5], ["Cl", "9d", 0.5, 0, 0.5]], "relaxed_in": "r²SCAN+rVV10", "starting_structure": "a calculated one from the Alexandria database"}, "ground_state": {"method": "r²SCAN+rVV10", "program": "dft", "energy_above_hull_meV_per_atom": 0, "magnetic_order": "none"}, "notes_on_the_results": {"notes": ["By Löwdin's projections, Cl1's p orbital along the axis of Vzz holds 1.83 electrons, and the two across it 1.83 each on average; Cl2's p orbital along the axis of Vzz holds 1.83 electrons, and the two across it 1.83 each on average. These counts move charge from anions to cations, so they compare only between sites with like neighbours, and to about 0.03 electron. In our tests an imbalance of under 0.2 electron followed the gradient poorly.", "At Rh, Vzz is under 0.005 in size, and is counted as zero."]}, "run_times": {"this_property": ["r²SCAN+rVV10 single point with electric field gradients (16 atoms, 4×4×4 k-mesh): 38 s on 4 vCPUs (Intel Xeon).", "r²SCAN+rVV10 single point (16 atoms, 4×4×4 k-mesh): 51 s on 4 vCPUs (Intel Xeon).", "Together these used 5.9 vCPU-minutes."]}}